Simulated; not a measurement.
{"material": "amorphous SiO₂/largely crystalline HfO₂ with an oxide layer of 75% Nb and 25% Zr", "family": "dipole layers between amorphous silica and largely crystalline hafnia", "design": {"dopant": "Nb", "codopant": "Zr", "share": 25}, "added_cations_1e14_per_cm2": {"Nb": 5.44, "Zr": 1.81}, "method": "Learned potentials made this structure. NEP89 quenched the two films, and PET-MAD relaxed them, and then, with every mass set to 25 u, melted the middle of the stack at 5000 K, held it at 3200 K for 4.5 ps, cooled it to 1400 K in 9 ps and then to 100 K, and relaxed it. r²SCAN at 500 eV (PAW, Γ point, dipole correction) then relaxed it for up to 12 steps, towards 0.12 eV/Å. Atoms tagged 0 stayed where the potentials put them, and those tagged 2 moved as one body. The undoped stacks' and crystalline oxides' values were calculated beforehand in the DFT code, with the same PAW files. A threshold shift is the vacuum step of a blank, which is the same stack with a layer of HfO₂, less this stack's.", "check_against_measurements": "This method missed its check: for six elements, differences between mean shifts were 0.32 V off, where 0.25 was allowed and predicting no change gives 0.44. That supports a large change's direction, and not its size. The other quantities are unchecked. No measured shift was compared for Nb. No measured shift was compared for Zr.", "limits": "There is no silicon channel, gate metal or fixed charge, and the layer was put at the interface by hand. The potentials have no explicit long-range electrostatics. PET-MAD's energies favour large dipoles more than r²SCAN's do, so it probably exaggerates differences between layers. The slab's free faces can set its gap. The melt's height is fixed by an assumed volume for each oxide, which the added thickness mostly repeats.", "note": "This is one small glass. Its step scatters from glass to glass by 0.6 to 1.2 V, depending on the layer, so only the mean of many is a prediction. A state's shares are as the DFT code divides it among the atoms, and another division would give other shares.", "zero_of_the_shifts": "The blank only adds HfO₂ to HfO₂, which should shift nothing, yet its vacuum step lies 0.26 ± 0.05 V from that of the stack with no layer, for an unknown cause. So the zero of these shifts is unsure by about that much, and those from the blank were mostly more negative than the measured ones. This layer's mean shift is negative from the blank and positive from the stack with no layer, so the calculation doesn't show which way it moves a threshold.", "threshold_shift_of_all_cells_V": {"mean": -0.156, "standard_error": 0.06, "cells": 126, "mean_from_the_stack_with_no_layer": 0.112}, "r2SCAN": {"vacuum_step_hafnia_less_silica_eV": -3.107, "slab_gap_eV": 2.312, "highest_filled_state_shares": {"Si": 0.05, "O": 0.95, "Hf": 0.0, "Nb": 0.0, "Zr": 0.0}, "lowest_empty_state_shares": {"Si": 0.0, "O": 0.33, "Hf": 0.06, "Nb": 0.61, "Zr": 0.0}, "threshold_shift_V": 1.599, "largest_force_left_eV_per_angstrom": 0.095, "dopants": {"Nb": {"effective_coordination_number": 4.58, "oxygen_bond_angstrom": 1.913, "share_of_its_oxygens_on_Si": 0.12, "share_of_its_oxygens_on_Hf": 0.58}, "Zr": {"effective_coordination_number": 4.7, "oxygen_bond_angstrom": 2.049, "share_of_its_oxygens_on_Si": 0.1, "share_of_its_oxygens_on_Hf": 0.7}}, "Si_O_Si_bridges": 46, "oxygens_on_one_Si": 5, "O_O_bonds": 0}, "structure_from_the_learned_potentials": {"cell_angstrom": [10.5, 10.5, 30.0], "elements": "Si O O O O O O Si O Si O O Si O Si Si O O O O O O O Si O Si Si Si O Si O O Si O Si O O O Si Si O O O O O O Si Si O O O O O O Si Si O O O O O Si Si O O O O Si O Si O Si O Hf Hf O Hf Hf Hf O O Hf Hf O O Hf Hf O Hf O O O O O O O Hf O Hf Hf O O O Hf O O O O O O Hf O O Hf O O O Hf O O O Hf O O O Hf O Hf O O O O O O O Hf Hf O Hf Hf O O O O O O O Nb Nb O O O Zr O O O O O O Nb O Zr Nb O O Nb O Nb O O O", "tags": "000101010101000101100110101010011100000101101001111000110010110010111110122221212221221211212122211112212211221111111222222112211121212112212111111111111111111111111111111", "positions_angstrom": [[4.192, 7.309, 6.376], [10.113, 2.678, 7.052], [5.676, 0.878, 5.254], [5.556, 3.735, 11.218], [7.445, 2.252, 6.76], [2.49, 9.803, 11.533], [2.158, 2.069, 6.531], [3.848, 8.826, 11.399], [2.629, 6.923, 6.149], [1.543, 0.474, 12.1], [1.363, 6.406, 8.477], [1.594, 5.23, 10.693], [7.486, 5.762, 8.711], [6.693, 7.176, 8.598], [5.198, 10.013, 6.074], [8.257, 0.314, 9.852], [8.448, 8.192, 6.51], [6.32, 6.078, 12.074], [9.118, 5.879, 12.385], [10.499, 6.681, 6.109], [5.989, 3.708, 5.387], [3.086, 3.068, 10.822], [2.835, 7.638, 10.474], [3.377, 1.341, 7.327], [9.574, 8.358, 12.86], [1.363, 6.176, 6.849], [9.276, 9.883, 12.451], [5.959, 2.256, 6.137], [4.946, 9.947, 12.188], [1.162, 3.162, 7.213], [6.44, 9.789, 7.095], [7.808, 5.175, 10.195], [1.584, 6.724, 10.06], [9.375, 10.402, 10.928], [8.837, 1.728, 7.357], [5.156, 6.067, 6.017], [8.263, 9.516, 8.913], [6.666, 4.734, 7.757], [5.213, 7.354, 9.214], [2.466, 4.316, 11.663], [4.788, 8.552, 5.47], [6.23, 1.593, 12.853], [4.882, 5.876, 9.832], [4.737, 2.256, 7.237], [6.835, 0.498, 10.578], [1.644, 3.34, 8.768], [6.424, 5.077, 6.163], [6.368, 0.173, 12.114], [7.718, 10.07, 12.882], [2.358, 1.081, 13.403], [2.471, 10.089, 18.951], [8.926, 6.031, 8.027], [8.643, 1.626, 8.965], [3.774, 10.405, 6.743], [6.053, 3.152, 12.665], [7.741, 5.256, 11.835], [4.245, 7.67, 7.974], [7.83, 5.786, 5.662], [5.084, 8.518, 10.307], [1.404, 4.589, 6.526], [1.001, 6.607, 13.365], [10.265, 7.02, 12.317], [8.938, 6.659, 6.517], [8.978, 0.225, 6.745], [0.151, 0.156, 12.977], [2.813, 1.052, 8.824], [0.245, 7.33, 10.803], [2.177, 2.198, 9.808], [1.179, 1.437, 10.845], [5.086, 5.291, 11.313], [3.874, 7.838, 12.808], [8.029, 9.513, 7.303], [7.884, 7.01, 20.965], [9.578, 1.62, 24.319], [4.33, 9.453, 23.218], [0.831, 8.014, 24.742], [6.078, 1.618, 24.319], [1.003, 3.422, 19.328], [9.578, 6.869, 24.318], [4.269, 10.403, 21.092], [2.58, 8.337, 22.925], [7.827, 9.456, 23.221], [2.579, 6.866, 24.315], [10.094, 10.069, 18.938], [0.825, 5.574, 24.684], [0.829, 4.203, 23.216], [9.637, 6.007, 20.67], [7.824, 5.576, 24.691], [2.384, 0.634, 20.693], [0.846, 9.788, 21.086], [7.83, 2.768, 24.745], [8.088, 3.722, 17.983], [6.079, 3.089, 22.93], [0.382, 0.255, 16.032], [7.83, 8.018, 24.746], [4.328, 8.014, 24.744], [7.827, 4.206, 23.219], [9.768, 3.527, 14.981], [4.325, 3.699, 15.572], [6.111, 0.54, 20.604], [7.783, 9.726, 20.715], [2.579, 3.086, 22.924], [4.326, 2.765, 24.744], [4.031, 0.639, 17.961], [7.824, 0.327, 24.694], [9.567, 0.367, 22.734], [7.791, 1.802, 21.186], [4.292, 5.008, 17.215], [0.831, 2.765, 24.743], [2.574, 0.362, 22.733], [2.735, 6.082, 20.676], [9.355, 7.428, 18.945], [4.357, 7.176, 21.048], [4.382, 3.786, 18.924], [2.988, 2.14, 19.358], [0.221, 2.256, 17.854], [8.097, 9.536, 17.485], [0.829, 9.453, 23.217], [9.577, 8.341, 22.93], [6.074, 0.366, 22.734], [0.825, 0.324, 24.686], [4.328, 4.204, 23.216], [2.575, 5.612, 22.732], [8.338, 1.693, 16.292], [4.191, 4.538, 20.973], [6.079, 6.866, 24.318], [6.073, 5.615, 22.732], [6.043, 6.264, 20.651], [8.511, 1.508, 18.998], [0.863, 7.137, 20.65], [4.329, 0.323, 24.689], [0.64, 1.872, 20.622], [6.08, 8.339, 22.93], [5.716, 2.347, 19.797], [9.566, 5.616, 22.733], [9.997, 6.227, 17.339], [9.508, 0.656, 20.618], [9.578, 3.09, 22.93], [2.579, 1.617, 24.316], [1.071, 8.567, 19.151], [4.328, 5.572, 24.688], [6.163, 4.739, 19.316], [8.168, 4.383, 20.975], [0.823, 4.519, 21.102], [2.511, 4.752, 18.997], [2.996, 5.289, 14.856], [6.336, 7.546, 18.926], [1.977, 0.151, 15.01], [7.498, 3.169, 19.676], [1.557, 3.811, 12.876], [3.683, 5.305, 12.145], [4.897, 3.544, 13.714], [2.744, 6.358, 17.167], [8.582, 5.652, 16.164], [7.542, 3.887, 12.723], [1.901, 8.951, 14.378], [1.061, 5.252, 16.555], [0.862, 7.733, 17.307], [5.651, 10.356, 18.752], [9.56, 0.838, 17.326], [4.615, 2.445, 17.3], [1.196, 3.987, 14.789], [7.788, 8.612, 19.005], [3.435, 7.581, 15.78], [2.493, 2.707, 15.543], [2.766, 7.147, 14.061], [6.45, 3.782, 15.625], [8.186, 3.737, 16.062], [2.783, 7.32, 18.946], [10.148, 4.968, 18.923], [3.421, 0.03, 16.189]]}, "structure_after_r2SCAN": {"cell_angstrom": [10.5, 10.5, 30.0], "elements": "Si O O O O O O Si O Si O O Si O Si Si O O O O O O O Si O Si Si Si O Si O O Si O Si O O O Si Si O O O O O O Si Si O O O O O O Si Si O O O O O Si Si O O O O Si O Si O Si O Hf Hf O Hf Hf Hf O O Hf Hf O O Hf Hf O Hf O O O O O O O Hf O Hf Hf O O O Hf O O O O O O Hf O O Hf O O O Hf O O O Hf O O O Hf O Hf O O O O O O O Hf Hf O Hf Hf O O O O O O O Nb Nb O O O Zr O O O O O O Nb O Zr Nb O O Nb O Nb O O O", "tags": "000101010101000101100110101010011100000101101001111000110010110010111110122221212221221211212122211112212211221111111222222112211121212112212111111111111111111111111111111", "positions_angstrom": [[4.192, 7.309, 6.376], [10.113, 2.678, 7.052], [5.676, 0.878, 5.254], [5.592, 3.718, 11.283], [7.445, 2.252, 6.76], [2.483, 9.89, 11.6], [2.158, 2.069, 6.531], [3.833, 8.893, 11.359], [2.629, 6.923, 6.149], [1.517, 0.568, 12.116], [1.363, 6.406, 8.477], [1.65, 5.282, 10.699], [7.486, 5.762, 8.711], [6.693, 7.176, 8.598], [5.198, 10.013, 6.074], [8.268, 0.315, 9.845], [8.448, 8.192, 6.51], [6.36, 6.076, 12.085], [9.14, 5.938, 12.404], [10.499, 6.681, 6.109], [5.989, 3.708, 5.387], [3.089, 3.07, 10.837], [2.812, 7.733, 10.458], [3.377, 1.341, 7.327], [9.625, 8.426, 12.899], [1.363, 6.176, 6.849], [9.282, 9.932, 12.455], [5.959, 2.256, 6.137], [4.944, 10.001, 12.158], [1.162, 3.162, 7.213], [6.44, 9.789, 7.095], [7.828, 5.183, 10.199], [1.597, 6.766, 10.049], [9.389, 10.395, 10.923], [8.837, 1.728, 7.357], [5.156, 6.067, 6.017], [8.263, 9.516, 8.913], [6.666, 4.734, 7.757], [5.213, 7.354, 9.214], [2.511, 4.352, 11.661], [4.788, 8.552, 5.47], [6.264, 1.608, 12.884], [4.902, 5.877, 9.848], [4.737, 2.256, 7.237], [6.857, 0.527, 10.586], [1.644, 3.34, 8.768], [6.424, 5.077, 6.163], [6.38, 0.205, 12.109], [7.723, 10.088, 12.885], [2.311, 1.262, 13.42], [2.568, 10.781, 19.076], [8.926, 6.031, 8.027], [8.643, 1.626, 8.965], [3.774, 10.405, 6.743], [6.13, 3.172, 12.725], [7.786, 5.274, 11.834], [4.245, 7.67, 7.974], [7.83, 5.786, 5.662], [5.083, 8.525, 10.308], [1.404, 4.589, 6.526], [1.003, 6.693, 13.46], [10.288, 7.074, 12.352], [8.938, 6.659, 6.517], [8.978, 0.225, 6.745], [0.126, 0.259, 12.992], [2.813, 1.052, 8.824], [0.273, 7.358, 10.84], [2.186, 2.21, 9.8], [1.155, 1.495, 10.843], [5.137, 5.28, 11.319], [3.83, 7.928, 12.793], [8.029, 9.513, 7.303], [8.066, 7.789, 21.04], [9.703, 2.421, 24.444], [4.455, 10.254, 23.343], [0.956, 8.815, 24.867], [6.204, 2.419, 24.444], [1.139, 4.09, 19.416], [9.703, 7.67, 24.443], [4.393, 11.07, 21.254], [2.705, 9.137, 23.05], [7.953, 10.257, 23.346], [2.704, 7.667, 24.44], [10.226, 10.758, 19.097], [0.951, 6.374, 24.81], [0.954, 5.003, 23.341], [9.802, 6.707, 20.754], [7.949, 6.377, 24.816], [2.52, 1.337, 20.799], [0.985, 10.526, 21.229], [7.955, 3.569, 24.87], [8.109, 4.438, 18.073], [6.204, 3.889, 23.055], [0.366, 0.82, 16.099], [7.955, 8.818, 24.871], [4.453, 8.815, 24.869], [7.952, 5.007, 23.344], [9.836, 4.22, 15.098], [4.401, 4.223, 15.579], [6.196, 1.251, 20.676], [7.887, 10.474, 20.82], [2.704, 3.887, 23.049], [4.452, 3.566, 24.869], [4.029, 1.3, 17.954], [7.949, 1.128, 24.819], [9.692, 1.168, 22.859], [7.897, 2.531, 21.286], [4.375, 5.612, 17.275], [0.956, 3.565, 24.868], [2.7, 1.163, 22.858], [2.884, 6.784, 20.796], [9.539, 8.074, 19.014], [4.51, 7.873, 21.161], [4.507, 4.463, 18.978], [3.112, 2.823, 19.443], [0.413, 2.884, 17.952], [8.214, 10.319, 17.721], [0.954, 10.253, 23.342], [9.703, 9.142, 23.055], [6.199, 1.166, 22.859], [0.951, 1.124, 24.811], [4.454, 5.004, 23.342], [2.701, 6.413, 22.857], [8.44, 2.422, 16.452], [4.295, 5.238, 21.114], [6.204, 7.667, 24.443], [6.198, 6.416, 22.857], [6.205, 6.992, 20.763], [8.739, 2.316, 19.142], [0.997, 7.855, 20.786], [4.454, 1.124, 24.814], [0.788, 2.592, 20.75], [6.205, 9.14, 23.055], [5.86, 3.078, 19.894], [9.692, 6.417, 22.858], [10.197, 6.865, 17.396], [9.649, 1.389, 20.739], [9.704, 3.891, 23.055], [2.704, 2.418, 24.442], [1.198, 9.251, 19.268], [4.454, 6.373, 24.813], [6.24, 5.476, 19.438], [8.254, 5.165, 21.098], [0.942, 5.247, 21.217], [2.641, 5.452, 19.112], [3.16, 5.705, 14.757], [6.479, 8.293, 19.072], [1.92, 0.457, 15.059], [7.62, 3.906, 19.799], [1.6, 3.93, 12.917], [3.752, 5.288, 12.141], [5.066, 3.567, 13.877], [2.903, 7.016, 17.333], [8.711, 6.362, 16.301], [7.618, 3.905, 12.734], [1.77, 9.214, 14.526], [1.266, 5.947, 16.579], [1.036, 8.412, 17.434], [5.613, 11.129, 18.856], [9.65, 1.517, 17.44], [4.719, 3.081, 17.372], [1.277, 4.539, 14.736], [7.988, 9.266, 19.186], [3.582, 8.007, 15.786], [2.558, 3.301, 15.609], [2.746, 7.507, 14.147], [6.538, 4.612, 15.648], [8.246, 4.47, 16.139], [2.936, 8.027, 19.086], [10.282, 5.615, 19.003], [3.36, 0.524, 16.245]]}, "run_times": ["melt and quench of 2 cells with the learned potential PET-MAD, 64 runs (171 atoms): 4,089 to 6,558 s each on 4 vCPUs (AMD EPYC).", "r²SCAN relaxation, 128 runs (171 atoms): 105 to 1,025 s each on 16 vCPUs (AMD EPYC, Intel Xeon).", "HSE06 single point, 4 runs (171 atoms): 503 to 756 s each on 16 vCPUs (AMD EPYC)."]}